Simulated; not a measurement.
{"formula": "Sb(SeO3)F", "space_group": "P2_1/m", "property": "effective masses", "method": {"name": "r²SCAN+rVV10 without spin–orbit coupling or phonons, as the bare bands' conductivity masses, averaged over each edge's carriers at 300 K", "program": "The DFT code and BoltzTraP2 26.3.1", "known_error": "In our tests against HSE06 with spin–orbit coupling, r²SCAN's mean masses were 8% off for the electrons of 12 semiconductors and 13% off for the holes of nine, which were mostly too light."}, "notes": ["A carrier's mass is the harmonic mean over directions.", "The distance to the next band is the least at one k-point, among the states within 0.1 eV of the edge.", "Spin–orbit coupling on its heavy atoms can change the masses markedly.", "Coordinates of k are in the reciprocal axes of the conventional cell.", "The remaining notes are on the crystal's structure and ground state.", "The gap in r²SCAN+rVV10 is typically 20 to 30% too narrow, by our tests."], "caution": "Some of these results are doubtful; see the notes after them.", "values": {"electron_mass_mₑ": 0.91, "electron_masses_by_direction_mₑ": {"along b": 0.6, "at 5° from the normal to the ab plane": 0.77, "at 5° from a": 2.9}, "electron_density_of_states_mass_mₑ": 2.2, "effective_density_of_conduction_states_at_300_K_per_cm3": 8.1e+19, "conduction_bottom_at": "near k = (0, 0.38, 0.5)", "distance_to_the_next_conduction_band_eV": 0.09, "hole_mass_mₑ": 1.2, "hole_masses_by_direction_mₑ": {"along b": 0.53, "at 4° from [10−1]": 2.9, "at 17° from [101]": 5.2}, "hole_density_of_states_mass_mₑ": 3.2, "effective_density_of_valence_states_at_300_K_per_cm3": 1.5e+20, "valence_top_at": "near k = (0.5, 0.4, −0.03)", "distance_to_the_next_valence_band_eV": 0.0}, "structure": {"cell": {"a": 4.439, "b": 6.844, "c": 6.535, "beta": 100.81}, "sites": [["Sb", "2e", 0.152, 0.25, 0.3465], ["Se", "2e", 0.8163, 0.25, 0.8412], ["O", "2e", 0.1451, 0.25, 0.0339], ["O", "4f", 0.0944, 0.5665, 0.3112], ["F", "2e", 0.7015, 0.25, 0.2707]], "relaxed_in": "r²SCAN+rVV10", "starting_structure": "a calculated one, made by putting other elements into a structure from the Materials Project or the Crystallography Open Database and relaxing it with the learned potential PET-OMat"}, "ground_state": {"method": "r²SCAN+rVV10", "program": "dft", "energy_above_hull_meV_per_atom": 45, "magnetic_order": "none"}, "notes_on_the_results": {"notes": ["A check of the slopes at some points suggests that the interpolation makes the holes about 11% too light."]}, "run_times": {"this_property": ["r²SCAN+rVV10 single point with band energies, 5 runs (12 atoms, 48 k-points): from 8 s (bands at 90 k-points) to 13 s (bands at 320 k-points) on 16 vCPUs (AMD EPYC), summing to 55 s.", "r²SCAN+rVV10 single point with band energies (12 atoms, 48 k-points, bands at 2 k-points): 7 s on 4 vCPUs (AMD EPYC).", "BoltzTraP2, band interpolation and Boltzmann transport (12 atoms, 5 bands, 586 irreducible k-points): 6 s on 4 vCPUs (AMD EPYC).", "Together these used 16 vCPU-minutes."]}}